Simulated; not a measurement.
{"formula": "BaSn5", "space_group": "P6/mmm", "property": "relaxed structure and ground state", "method": {"name": "r²SCAN+rVV10", "program": "dft", "spin_orbit_shift_from": {"band gap": "r²SCAN+rVV10+SOC", "formation energy": "r²SCAN+rVV10+SOC"}, "in_general": "The crystal is relaxed with density functional theory in a plane-wave PAW code, using r²SCAN+rVV10, with spin. That is r²SCAN, a meta-GGA functional, with the nonlocal rVV10 term for dispersion forces. DFT starts from a learned potential's guess (PET-MAD or PET-OMat) where that lies near the starting structure, and from the starting structure too where the guess goes far. A few collinear magnetic orders are tried wherever a moment survives, and the relaxation keeps the starting symmetry unless such an order lowers it. All this is at 0 K, for perfectly ordered crystals, without zero-point energy, spin–orbit coupling or a Hubbard U."}, "values": {"volume_Å3_per_atom": 29.71, "density_g_per_cm3": 6.81, "formation_energy_eV_per_atom": -0.33, "cohesive_energy_eV_per_atom": 3.59, "band_gap_eV": 0.0, "formation_energy_with_spin_orbit_eV_per_atom": -0.329, "band_gap_with_spin_orbit_eV": 0.0, "magnetic_order": "none"}, "structure": {"cell": {"a": 5.365, "c": 7.151}, "sites": [["Ba", "1a", 0, 0, 0], ["Sn", "1b", 0, 0, 0.5], ["Sn", "4h", "1/3", "2/3", 0.2945]], "relaxed_in": "r²SCAN+rVV10", "starting_structure": "a calculated one from the Materials Project", "before_relaxation": {"space_group": "P6/mmm", "cell": {"a": 5.387, "c": 7.313}, "sites": [["Ba", "1a", 0, 0, 0], ["Sn", "1b", 0, 0, 0.5], ["Sn", "4h", "1/3", "2/3", 0.296]]}}, "notes_on_the_results": {"notes": ["Relaxed BaSn₅: space group P6/mmm, 6 atoms in the primitive cell, 29.71 Å³ per atom, 6.81 g/cm³", "Neighbours: Ba has 14 Sn (2 at 3.58 and 12 at 3.75 Å). Sn1 has 12 Sn at 3.43 Å and 2 Ba at 3.58 Å. Sn2 has 7 Sn (1 at 2.94, 3 at 3.10 and 3 at 3.43 Å) and 3 Ba at 3.75 Å.", "Formation energy: −0.330 eV per atom, from bcc Ba (space group Im-3m) and grey Sn (space group Fd-3m).", "Magnetism: no moments survive from a start with parallel spins.", "Band gap (r²SCAN+rVV10): none, so it is a metal. The density of states at the Fermi level, averaged over about 0.1 eV, is 0.47 per eV per atom.", "In r²SCAN+rVV10 it is a metal with spin–orbit coupling and without it. The coupling lowers the density of states at the Fermi level by 0.01 per eV per atom, to 0.46.", "In r²SCAN+rVV10 the coupling raises the formation energy by 0.001 eV per atom, to −0.329."]}, "run_times": {"this_calculation": ["r²SCAN+rVV10 single point, 4 runs (6 atoms): from 6 s (245 k-points, spin-polarised, light settings) to 13 s (100 k-points, spin-polarised) on 4 vCPUs, summing to 40 s.", "r²SCAN+rVV10 relaxation (6 atoms, 245 k-points, 5 steps): 15 s on 4 vCPUs (Intel Xeon).", "r²SCAN+rVV10 relaxation (6 atoms, 567 k-points, 5 steps): 6 s on 16 vCPUs (AMD EPYC).", "r²SCAN+rVV10 single point with band energies (6 atoms, 384 k-points, bands at 109 k-points): 22 s on 4 vCPUs (Intel Xeon).", "r²SCAN+rVV10 single point with density of states (6 atoms, 144 k-points, 1,152-point k-mesh for the density of states): 16 s on 4 vCPUs (Intel Xeon).", "r²SCAN+rVV10+SOC single point with density of states (6 atoms, 144 k-points, 1,152-point k-mesh for the density of states): 46 s on 16 vCPUs (Intel Xeon).", "Together these used 20 vCPU-minutes."]}}